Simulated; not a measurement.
{"formula": "AgTcCl4", "space_group": "P-1", "property": "magnetic ground state among collinear orders", "method": {"name": "r²SCAN+rVV10", "program": "dft", "known_error": "On insulators without a U in our tests, it told rightly whether a magnet has a net moment or is an antiferromagnet in 124 of 135, missed measured ordered moments by 0.4 μB on average, and gave an order to 9 of 22 that really have none. Its competing phases and elements may have used any of our builds. Put on one zero, their energies agreed within 0.13 meV per atom in nine of ten, but about one magnetic run in fifty ended in another state."}, "notes": ["The moments are spins alone, and a site's is that within a sphere whose radius is about 0.4 of its atom's shortest bond. That holds only a third to three quarters of a 4d or 5d ion's spin.", "A label such as Cl3 counts that element's sites, in the structure's order.", "Without a U, the gap in r²SCAN+rVV10 of a compound with moments on an open d shell can be several times too narrow."], "caution": "Some of these results are doubtful; see the notes after them.", "values": {"magnetic_order": "antiferromagnetic", "kind_of_order_is_decided_in_this_method": true, "net_moment_μB_per_formula_unit": 0.0, "site_moments_μB": {"Tc": [0.85, -0.85], "Cl3": [0.05, -0.05], "Cl2": [0.05, -0.05]}, "list_of_orders": [{"order": "the ground state's order (spins opposed in all of the Tc–Tc pairs at 2.19 Å, all at 4.67 Å, all at 6.42 Å and none at 6.79 Å)", "energy_meV_per_magnetic_atom": -96}, {"order": "spins opposed in all of the Tc–Tc pairs at 2.19 Å, none at 4.67 Å, all at 6.42 Å and all at 6.79 Å", "energy_meV_per_magnetic_atom": -96}, {"order": "spins opposed in all of the Tc–Tc pairs at 2.19 Å, all at 4.67 Å, none at 6.42 Å and none at 6.79 Å", "energy_meV_per_magnetic_atom": -95}, {"order": "spins opposed in all of the Tc–Tc pairs at 2.19 Å, all at 4.67 Å, all at 6.42 Å and all at 6.79 Å", "energy_meV_per_magnetic_atom": -94}, {"order": "parallel spins (0.6 μB on Tc)", "energy_meV_per_magnetic_atom": 0}]}, "structure": {"cell": {"a": 6.89, "b": 6.714, "c": 7.574, "alpha": 63.93, "beta": 62.53, "gamma": 75.75}, "sites": [["Ag", "2i", 0.1765, 0.0976, 0.1027], ["Tc", "2i", 0.47, 0.1755, 0.4741], ["Cl", "2i", 0.1154, 0.2057, 0.7307], ["Cl", "2i", 0.2057, 0.6719, 0.7998], ["Cl", "2i", 0.3148, 0.321, 0.2287], ["Cl", "2i", 0.4165, 0.7854, 0.2931]], "relaxed_in": "r²SCAN+rVV10", "starting_structure": "a calculated one from the Alexandria database"}, "ground_state": {"method": "r²SCAN+rVV10", "program": "dft", "energy_above_hull_meV_per_atom": 12}, "notes_on_the_results": {"notes": ["By their coarse meshes of k-points, the list's energies can be several meV off.", "The crystal's relaxation moved far from the starting structure.", "Spins are opposed in all of the Tc–Tc pairs at 2.18 Å.", "This is the lowest state found from 23 collinear starts. The list's distances and energies, per Tc, are from rougher runs with fewer k-points, on the structure relaxed from parallel spins. With the two compared states relaxed and with the full k-points, this state lies 97 meV per Tc below parallel spins. The list leaves out further states, from −94 up."]}}